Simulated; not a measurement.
{"formula": "CoNi6Pd", "space_group": "P4/mmm", "property": "electric field gradients and quadrupole couplings", "method": {"name": "r²SCAN", "program": "our DFT code", "known_error": "In our tests on 74 crystals, none a known magnet or with a U, 83 quadrupole couplings lay typically 10% from the measured ones, but small ones can be far off, and in four salts with nearly degenerate d orbitals Fe's Mössbauer splittings were mostly 1.6 to 3 times too large."}, "notes": ["The gradients are for atoms at rest. Vzz is the tensor's principal value of largest size. A coupling is the size of eQVzz/h, for the isotope's tabulated quadrupole moment Q (Stone, IAEA, INDC(NDS)-0833, 2021). A site's number counts its element's sites in the structure's order.", "The gradient at Pd is what is left of large parts that cancel. In our repeats of gradients over 0.3 × 10²¹ V/m² that passed our other checks, our DFT code's and VASP's sizes differed by over a quarter at 3 of 36 sites of Pd and 12 of 55 of Pt.", "The gradients are those of the magnetic state, whose order, uneven filling of the orbitals or slight distortion can give a site a gradient or an asymmetry that the structure's symmetry forbids. Where it makes a site's atoms differ, the largest is given. An NQR line leaves out the hyperfine field of that order, which would split it.", "The remaining notes are on the crystal's structure and ground state.", "r²SCAN puts the magnetic metals Cr, Fe and Co too low in energy beside many of their compounds, so one that has been made can seem unstable, most of all where that element is among its competing phases.", "r²SCAN can give a metal moments that are too large, or that the real one lacks, and can choose the wrong order."], "caution": "Some of these results are doubtful; see the notes after them.", "values": {"sites": {"Co": {"Vzz_1e21_V_per_m2": 3.45, "asymmetry": 0.0, "Vzz_axis": "along c", "isotope": "59Co", "quadrupole_coupling_size_MHz": 35.0, "highest_NQR_line_MHz": 7.51}, "Ni1": {"Vzz_1e21_V_per_m2": 0.93, "asymmetry": 0.0, "isotope": "61Ni", "quadrupole_coupling_size_MHz": 3.66, "highest_NQR_line_MHz": 1.83}, "Ni2": {"Vzz_1e21_V_per_m2": 0.51, "asymmetry": 0.0, "isotope": "61Ni", "quadrupole_coupling_size_MHz": 2.0, "highest_NQR_line_MHz": 1.0}, "Ni3": {"Vzz_1e21_V_per_m2": 0.72, "asymmetry": 0.71, "isotope": "61Ni", "quadrupole_coupling_size_MHz": 2.82, "highest_NQR_line_MHz": 1.52}, "Pd": {"Vzz_1e21_V_per_m2": -0.67, "asymmetry": 0.0, "isotope": "105Pd", "quadrupole_coupling_size_MHz": 10.7, "highest_NQR_line_MHz": 3.2}}}, "structure": {"cell": {"a": 3.571, "c": 7.003}, "sites": [["Co", "1a", 0, 0, 0], ["Ni", "1c", 0.5, 0.5, 0], ["Ni", "1d", 0.5, 0.5, 0.5], ["Ni", "4i", 0, 0.5, 0.2369], ["Pd", "1b", 0, 0, 0.5]], "relaxed_in": "r²SCAN", "starting_structure": "a calculated one from the Alexandria database"}, "ground_state": {"method": "r²SCAN", "program": "our DFT code", "energy_above_hull_meV_per_atom": 29, "magnetic_order": "ferromagnetic"}, "notes_on_the_results": {"notes": ["By Löwdin's projections, Co's d orbitals hold 7.67 electrons, and dxy + dx²−y² − (dxz + dyz)/2 − dz² is +0.12, with z along the axis of Vzz. These counts move charge from anions to cations, so they compare only between sites with like neighbours, and to about 0.03 electron. A positive imbalance makes Vzz more positive, but uneven p orbitals, which aren't counted, often outweigh it.", "The gradient at Ni1, Ni2 and Ni3 is less sure than the known error says. In our repeats of gradients over 0.3 × 10²¹ V/m² that passed our other checks, our DFT code's and VASP's sizes differed by over a quarter at 17 of 48 sites of Ni and 12 of 44 of Ir, against 4% of all others.", "At Ni1, Ni2, Ni3 and Pd, a coarser mesh of k-points may change the gradient by up to a quarter, or by 0.04 × 10²¹ V/m² where it is small."]}, "run_times": {"this_property": ["Our DFT code, r²SCAN single point with electric field gradients, 2 runs (8 atoms, spin-polarised): 34 s (2,028 k-points) and 82 s (4,096 k-points) on 16 vCPUs (AMD EPYC).", "Our DFT code, r²SCAN single point (8 atoms, 968 k-points, spin-polarised): 85 s on 4 vCPUs (AMD EPYC).", "Together these used 37 vCPU-minutes."]}}